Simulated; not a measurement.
{"formula": "CuAu3Zn", "space_group": "C2/c", "property": "band gap", "method": {"name": "HSE06, without phonons or spin–orbit coupling", "program": "dft", "known_error": "In our tests HSE06 closed several narrow gaps, of up to 0.3 eV, and an optical one of 0.75 eV. A zero can also be false where the real crystal has a lower symmetry."}, "values": {"band_gap_eV": 0.0, "band_gap_with_spin_orbit_eV": null}, "structure": {"cell": {"a": 4.57, "b": 15.117, "c": 4.572, "beta": 99.71}, "sites": [["Cu", "4e", 0, 0.152, 0.25], ["Au", "4e", 0, 0.5595, 0.25], ["Au", "4e", 0, 0.7503, 0.25], ["Au", "4e", 0, 0.9413, 0.25], ["Zn", "4e", 0, 0.3468, 0.25]], "relaxed_in": "r²SCAN", "starting_structure": "a calculated one from the Alexandria database"}, "ground_state": {"method": "r²SCAN", "program": "dft", "energy_above_hull_meV_per_atom": 3, "band_gap_eV": 0.0, "band_gap_with_spin_orbit_eV": 0.0, "magnetic_order": "none"}, "notes_on_the_results": {"notes": ["HSE06 with spin–orbit coupling wasn't run, since so plain a metal would have no gap with it either."]}, "run_times": {"this_property": ["HSE06 single point with band energies (10 atoms, 108 k-points, bands at 13 k-points): 39 s on 16 vCPUs (AMD EPYC)."]}}